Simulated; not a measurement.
{"formula": "Li3Sr2TaN4", "space_group": "Pnnm", "property": "refractive index and optical absorption", "method": {"name": "r²SCAN by independent particles, moved to HSE06's gap, without excitons, local fields, phonons or spin–orbit coupling", "program": "dft", "known_error": "In our tests on 54 crystals with direct gaps over 1.2 eV, it missed the refractive index measured below the gap by 3% on average, while Abbe numbers were about a quarter too high, and absorption near the edge was often only half the measured."}, "notes": ["The onsets share the error of HSE06's gap. In our tests on 150 semiconductors to which it gave 1 to 4 eV, HSE06 missed the measured gap by 0.3 eV on average, and was up to about 1 eV too narrow in ionic ones.", "Coordinates of k are in the reciprocal axes of the conventional cell.", "The remaining notes are on the crystal's structure and ground state.", "The gap in r²SCAN is typically 20 to 30% too narrow, by our tests."], "values": {"refractive_index_at_long_wavelengths": 2.25, "electronic_permittivity": 5.05, "refractive_index_at_589_nm": 2.35, "refractive_index_at_589_nm_by_polarisation": {"along a": 2.35, "along b": 2.3, "along c": 2.39}, "birefringence_at_long_wavelengths": 0.063, "birefringence_at_589_nm": 0.088, "abbe_number": 16, "onset_of_direct_absorption_at_1_per_μm_eV": 3.22, "onset_above_band_gap_eV": 0.06, "onset_of_direct_absorption_at_10_per_μm_eV": 3.87, "direct_absorption_at_589_nm_per_μm": 0, "efficiency_of_an_ideal_solar_cell_0.5_μm_thick_by_direct_absorption_percent": 2.6}, "structure": {"cell": {"a": 8.683, "b": 8.973, "c": 6.977}, "sites": [["Li", "4g", 0.2043, 0.422, 0], ["Li", "8h", 0.0205, 0.3661, 0.2388], ["Sr", "4e", 0, 0, 0.2607], ["Sr", "4g", 0.2403, 0.7525, 0], ["Ta", "4g", 0.2864, 0.1373, 0], ["N", "4g", 0.0754, 0.2217, 0], ["N", "4g", 0.4534, 0.2827, 0], ["N", "8h", 0.1975, 0.5193, 0.2653]], "relaxed_in": "r²SCAN", "starting_structure": "a calculated one from the Materials Project"}, "ground_state": {"method": "r²SCAN", "program": "dft", "energy_above_hull_meV_per_atom": 0, "magnetic_order": "none"}, "notes_on_the_results": {"notes": ["Every transition is moved up by 0.61 eV, which makes the least direct gap 3.16 eV, as in HSE06. That is also its band gap.", "The transition across r²SCAN's least direct gap, at a point near k = (0.37, 0, 0), is weak: its Kane energy 2|p|²/m is 0.44 eV, as a mean over polarisations (0.00 along a, 0.00 along b and 1.3 along c). That is summed over the 2 transitions within about 0.03 eV of the lowest. The first transition at that point whose mean Kane energy is 1 eV or more lies 0.70 eV higher.", "Some polarisation reaches 1 per μm at 3.17 eV, and at 3.79 eV all of them do, a spread of 0.62 eV. By axis, it is first reached at 3.79 eV along a, 3.66 eV along b and 3.17 eV along c.", "Up to 10 eV, the mean ε₂, smoothed, has a peak of 7.9 at 6.5 eV.", "Sunlight (AM1.5G) offers 1.2 mA/cm² above the band gap of 3.16 eV, of which a film 500 nm thick on a mirror, with no reflection at its front, absorbs 1.0. With only the radiative loss of a perfect absorber with that gap, a film's efficiency would be 2.6%."]}, "run_times": {"this_property": ["HSE06 single point with band energies (40 atoms, 16 k-points, bands at 1 k-point): 40 s on 32 vCPUs (AMD EPYC).", "r²SCAN single point with independent-particle optics (40 atoms, 36 k-points, 177 empty bands): 21 min on 4 vCPUs (AMD EPYC).", "r²SCAN single point with independent-particle optics (40 atoms, 36 k-points, 1 k-point for the optics, 122 empty bands): 24 s on 16 vCPUs (AMD EPYC).", "Together these used 1.9 vCPU-hours."]}}